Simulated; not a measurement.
{"formula": "HoPdGe", "space_group": "Imm2", "property": "plasma frequency and Fermi velocity", "method": {"name": "r²SCAN", "program": "Our DFT code and BoltzTraP2 26.3.1", "known_error": "In our tests on 28 metals, its plasma frequencies missed the measured ones by 13% in the median and were mostly too high, most of all in the magnets Fe and FeSn, at 1.7 and 2.6 times the measured."}, "notes": ["BoltzTraP2 interpolated the bands from 1855 irreducible k-points. The sums over the Fermi surface are at 300 K, without spin–orbit coupling. The plasma frequency is Drude's, unscreened. All electrons are taken to have one mean free path λ, which isn't calculated. Correlations that make electrons heavier are left out.", "The remaining notes are on the crystal's structure and ground state.", "Ho is calculated as trivalent, with its 4f electrons held in the core, so their moment and levels are left out. Its PAW file is pslibrary's, regenerated with an added f projector that was set by agreement with VASP."], "values": {"plasma_frequency_eV": 3.02, "rms_fermi_velocity_1e5_m_per_s": 4.24, "resistivity_times_mean_free_path_1e-16_ohm_m2": 27.0, "lowest_plasma_frequency_eV": 2.09, "highest_plasma_frequency_eV": 3.94, "resistivity_times_mean_free_path_along_best_axis_1e-16_ohm_m2": 14.8, "resistivity_times_mean_free_path_along_worst_axis_1e-16_ohm_m2": 51.6}, "structure": {"cell": {"a": 4.362, "b": 20.842, "c": 7.56}, "sites": [["Ho", "2a", 0, 0, 0], ["Ho", "2b", 0, 0.5, 0.0814], ["Ho", "4d", 0, 0.1672, 0.0735], ["Ho", "4d", 0, 0.3334, 0.999], ["Pd", "4d", 0, 0.1045, 0.7062], ["Pd", "4d", 0, 0.2669, 0.3658], ["Pd", "4d", 0, 0.4274, 0.7104], ["Ge", "4d", 0, 0.0647, 0.3794], ["Ge", "4d", 0, 0.2359, 0.695], ["Ge", "4d", 0, 0.407, 0.378]], "relaxed_in": "r²SCAN", "starting_structure": "a calculated one from the Materials Project"}, "ground_state": {"method": "r²SCAN", "program": "our DFT code", "energy_above_hull_meV_per_atom": 0, "magnetic_order_without_4f_moments": "none"}, "notes_on_the_results": {"notes": ["The plasma frequency is 3.94 eV along a, 2.73 along c and 2.09 along b, with a root mean square of 3.02. On their own k-mesh, these sums have 0.37 states per eV and atom at the Fermi level.", "The resistivity times λ is 14.8 × 10⁻¹⁶ Ω m² along a, 41.0 along c and 51.6 along b, with a harmonic mean of 27.0."]}, "run_times": {"this_property": ["Our DFT code, r²SCAN single point with band energies, 11 runs (18 atoms, 200 k-points): from 21 s (bands at 48 k-points) to 2.0 min (bands at 618 k-points) on 16 vCPUs, summing to 14 min.", "BoltzTraP2, band interpolation and Boltzmann transport, 5 runs (18 atoms, 8 bands): from 4 s (48 irreducible k-points) to 28 s (1,855 irreducible k-points) on 4 vCPUs (AMD EPYC), summing to 51 s.", "Together these used 3.8 vCPU-hours."]}}